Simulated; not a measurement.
{"property": "adsorption energy", "adsorbate": "AlMe2(OiPr)", "adsorbate_name": "isopropoxodimethylaluminium", "adsorbate_formula": "C5H13AlO", "surface": "α-quartz SiO₂(0001) with 9.7 geminal silanols per nm²", "series": ["Adsorption of compounds of Al on α-quartz SiO₂(0001) with 9.7 geminal silanols per nm², changing the ligands", "Adsorption of AlMe2(OiPr) on hydroxylated SiO₂, changing its form and face"], "definition": "The energy of the slab with one adsorbate, less those of the relaxed clean slab and the free adsorbate, so that a negative one means binding. It has no zero-point, thermal or spin–orbit term.", "method": "Plane-wave PAW DFT, with a dipole correction and Gaussian smearing of 0.01 eV, extrapolated to none. r²SCAN+rVV10 relaxed the slabs at a cutoff of 570 eV with the Γ point. rev-vdW-DF2, RPBE-D3, HSE06-D3 and ωB97M-V are self-consistent single points on those structures, at 510 eV (570 for ωB97M-V). D3 is the dftd3 library's, with zero damping for RPBE and Becke–Johnson damping for HSE06. The free adsorbate is in a box, at Γ, relaxed from a conformer that the learned potential OrbMol chose. The DFT code's cutoffs are the middle of a smooth edge, and its single points have its search for lower electronic states. The slab's runs have no spin, and that with the adsorbate was tested for a magnetic state.", "slab": "The slab was cut from the bulk crystal, with five planes of Si. Its lowest layers are held at the bulk's places, and their cut bonds are capped with OH. Its top was annealed with the learned potential PET-MAD-S 1.6, and r²SCAN+rVV10 then chose among several forms. Its cell has 35 Si, 84 O and 28 H, and one adsorbate on one side, which is 0.70 per nm².", "search": "The learned potential PET-MAD with D3 and another learned potential proposed poses from 240 starts and 48 further moves. DFT took a few steps in 10 trials, and went on to relax 4. The search was for the whole molecule, and didn't look for its reactions, whose products may lie much lower. Starts were put in contact, so a barrier may lie between the gas and a structure here.", "known_errors": "Against 14 measured energies of small molecules on hydroxylated silica, r²SCAN+rVV10 failed our check. It missed them by 0.51 eV on average (95% of their mean), mostly binding too strongly, and changes between like cases by 0.30 eV (326%). The other methods' errors in the energies were 83% in rev-vdW-DF2, 78% in RPBE-D3, 101% in HSE06-D3 and 93% in ωB97M-V. All but one of those cases set a powder against the best site of a small patch of glass, which has deep hollows and strained Si. They leave out additions across a Si–O bond, by a rule made after the first results. On quartz, the one crystal, r²SCAN+rVV10's error was 5%. None of those adsorbates had Al. In 76 adsorptions of molecules on silicon and, less often, its oxide and nitride, mostly weak ones, the mean differences from our values corrected to CCSD(T) were 8% (0.05 eV) for r²SCAN+rVV10, 10% for rev-vdW-DF2, 12% for ωB97M-V, 15% for RPBE-D3 and 17% for HSE06-D3. In 70 random cases, two searches that were at least as thorough as this one differed by over 0.05 eV in five (by up to 1.2 eV, or about 50%), and in a sixth only one of them found a minimum with the molecule whole. So a lower structure is missed in a few per cent or more. In 25 cases, 1.3 to 2 times the area moved the energy by 0.02 eV on average (1%), and 0.19 at most. In 27 cases on nine crystalline faces, a slab half as thick again moved it by 0.01 eV on average (1%) and 0.08 at most, but on rutile TiO₂(110) the thickness moved it by up to 0.3 eV (12%).", "notes": ["The energies count from a single molecule, but its vapour can be largely dimers or larger clusters, from which it would bind less strongly."], "adsorption_energy_eV": {"r²SCAN+rVV10": -1.57, "rev-vdW-DF2": -1.36, "RPBE-D3": -1.19, "HSE06-D3": -1.55, "ωB97M-V": -1.47}, "agreement": "The 5 functionals agree on the sign. They span 0.38 eV, or 24% of r²SCAN+rVV10's value.", "log10_of_the_desorption_rate_per_s": {"about": "Only an estimate, which takes the binding energy for the barrier. Its prefactor of 1e16 per second is assumed, and could be off by two or three powers of ten. Each 0.1 eV of error in the energy is about another, and r²SCAN+rVV10 mostly binds too strongly, so the true rate is probably higher, and may lie outside the range. A reaction may come first.", "150 °C": {"r²SCAN+rVV10": -3, "range_over_the_functionals": [-3, 2]}, "300 °C": {"r²SCAN+rVV10": 2, "range_over_the_functionals": [2, 6]}}, "in_r²SCAN+rVV10": {"geometry": {"about": "A bond here is a distance within 0.4 Å of the sum of two covalent radii, or 0.3 Å with H.", "binding": "Its Al is bonded to 1 O of the surface. It accepts 1 hydrogen bond.", "bonds_to_the_surface": {"adsorbate Al (which had bonds to 2 C and 1 O) to surface O (which had bonds to 1 H and 1 Si)": {"ang": [1.95], "bond_index_ICOBI": [0.37]}}, "hydrogen_bonds_ang": [{"surface O–H···O": 1.45}], "height_of_its_lowest_O_over_the_outermost_O_ang": 1.7, "its_most_changed_bonds_free_and_adsorbed_ang": {"Al–O": [[1.698, 1.777]], "C–O": [[1.416, 1.431]], "Al–C": [[1.94, 1.954], [1.949, 1.963]]}, "angles_free_and_adsorbed_deg": {"at its bonded Al": [[116.4, 118.4, 125.2], [110.1, 117.3, 121.6]]}, "largest_move_in_the_slab_but_for_H_ang": {"O": 0.55}, "shortest_distance_to_its_periodic_images_ang": 6.41}, "parts_of_the_energy_eV": {"straining_the_slab": 0.58, "straining_the_adsorbate": 0.51, "between_its_periodic_images_without_the_slab": 0.0, "joining_the_two_in_those_shapes": -2.66}, "rVV10's_term_within_the_whole_eV": -0.41, "bader_charges_e": {"net_on_the_adsorbate's_atoms": 0.09, "at_its_closest_bonds_before_and_after": {"adsorbate Al (which had bonds to 2 C and 1 O)": [2.4, 2.46], "surface O (which had bonds to 1 H and 1 Si)": [-1.5, -1.57]}}, "dipole_of_the_free_adsorbate_debye": 0.88, "shift_of_the_vacuum_level_on_adsorption_eV": 0.0, "structure": {"about": "In Å, from the slab's nearest atom, with z along the outward normal.", "cell_ang": [[12.878, 0.0, 0.0], [-6.439, 11.153, 0.0], [0.0, 0.0, 33.0]], "adsorbate": ["Al -2.40 0.15 1.07", "C -3.81 -0.69 2.12", "H -4.75 -0.13 2.02", "H -3.59 -0.72 3.19", "H -4.02 -1.72 1.81", "C -1.99 2.07 1.23", "H -2.87 2.69 1.43", "H -1.49 2.48 0.35", "H -1.30 2.22 2.06", "C -0.85 -2.84 2.09", "C -0.14 -1.53 1.79", "C 0.11 -0.71 3.04", "O -0.90 -0.77 0.84", "H -0.23 -3.47 2.74", "H -1.05 -3.39 1.17", "H -1.80 -2.66 2.59", "H 0.82 -1.75 1.31", "H 0.61 0.22 2.79", "H -0.83 -0.48 3.55", "H 0.74 -1.26 3.74"], "nearest_atoms_of_the_slab": ["H 0.00 0.00 0.00", "O -3.00 -0.06 -0.77", "H -3.17 -1.03 -0.95", "O 0.66 0.48 -0.65", "H 1.71 -2.60 -0.90", "H 0.84 2.16 -0.79", "H 0.37 -4.50 -0.75", "O -1.72 -4.85 -0.97", "O -2.08 1.94 -2.23", "H -1.43 5.00 -0.68", "H -3.89 3.84 -0.84", "O 2.14 -1.74 -1.09", "O -4.37 2.20 -0.89", "H -4.28 -2.87 -0.84", "O -3.33 -2.63 -0.88", "O 1.19 3.06 -0.99", "O -0.48 5.22 -0.72", "Si -3.42 1.20 -1.76", "O 1.32 -4.31 -0.75", "O -3.45 4.70 -1.02", "Si -2.38 -3.62 -1.78", "H -2.11 -5.74 -0.85", "Si 0.42 4.28 -1.72", "Si 1.41 -0.44 -1.73", "H -5.32 1.97 -0.86", "O -1.10 -2.76 -2.26", "O -0.53 3.88 -2.98", "H 4.04 -1.37 -0.77"]}}, "orbital_levels_from_the_vacuum_eV": {"about": "A thin slab's edges differ from a thick crystal's, and may be those of either face. An empty level within 1.2 eV of the vacuum is left out.", "r²SCAN+rVV10": {"clean_slab_over_the_whole_zone": {"highest_filled": -8.37, "lowest_empty": -1.91}, "free_adsorbate": {"highest_filled": -6.43}, "with_the_adsorbate_on_the_mesh": {"highest_filled": -6.2, "lowest_empty": -1.89, "shares_of_those_on_the_adsorbate": [0.96, 0.02]}}, "HSE06": {"clean_slab_over_the_whole_zone": {"highest_filled": -9.29, "lowest_empty": -1.64}, "free_adsorbate": {"highest_filled": -7.13}, "with_the_adsorbate_on_the_mesh": {"highest_filled": -6.83, "lowest_empty": -1.62, "shares_of_those_on_the_adsorbate": [0.97, 0.02]}}}, "runs_below": "They are those on the slab with its adsorbate, and any that ran out of memory. The references' had like inputs, and are left out with their warnings. The first steps were stopped after six on purpose, which the DFT code can call a failure.", "run_times": ["run in the DFT code that needed more memory, 3 runs: 39 to 93 s each on 8 vCPUs (AMD EPYC).", "relaxations with a learned potential, and not DFT (167 atoms): 33 s on one shared H100.", "search for poses with the learned potential PET-MAD-S 1.6.0 and D3 (167 atoms): 2,898 s on 16 vCPUs (AMD EPYC).", "r²SCAN+rVV10 first steps from several poses in the DFT code, 3 runs (167 atoms): 175 to 339 s each on 8 vCPUs (AMD EPYC).", "r²SCAN+rVV10 relaxation, 4 runs (167 atoms): 76 to 319 s each on 8 vCPUs (AMD EPYC).", "r²SCAN+rVV10 single point, 2 runs (167 atoms): 70 to 138 s each on 16 vCPUs (AMD EPYC).", "rev-vdW-DF2 and RPBE single points (167 atoms): 69 s on 8 vCPUs (AMD EPYC).", "HSE06 single point (167 atoms): 19 s on one H200.", "ωB97M-V single point (167 atoms): 29 s on one H200."]}